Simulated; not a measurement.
{"formula": "MoFe3Ir12", "space_group": "P4/mmm", "property": "Bader charges", "method": {"name": "r²SCAN, with Bader's analysis of the density", "program": "our DFT code", "known_error": "In our tests on over 100 crystals, our DFT code's and VASP's mean charges of an element differed by 0.01 e in the median, and by about 0.3 e at most, in perchlorates, where our DFT code's match a calculation with all the electrons."}, "notes": ["Sites are numbered by element in the order of the structure's list, and are given only where an element's atoms differ by 0.05 e or more.", "A Bader charge is not an oxidation state: in a salt it's usually smaller, and in an alloy it also counts how the atoms share the space.", "Our own script averages the atoms' charges, and gives any maximum of the density on a bond between two like atoms of a non-metal or metalloid to those atoms.", "Electrons between the atoms, as in an electride, count as an atom's unless the density has a maximum there.", "The values leave out spin–orbit coupling.", "The remaining notes are on the crystal's structure and ground state.", "r²SCAN puts the magnetic metals Cr, Fe and Co too low in energy beside many of their compounds, so one that has been made can seem unstable, most of all where that element is among its competing phases.", "r²SCAN can give a metal moments that are too large, or that the real one lacks, and can choose the wrong order."], "caution": "The crystal's structure or ground state is in some doubt; see the notes after the results.", "values": {"mean_charges_e": {"Mo": 1.26, "Fe": 0.92, "Ir": -0.33}, "charges_of_unlike_sites_e": {"Ir1": -0.38, "Ir2": -0.31, "Ir3": -0.34, "Ir4": -0.35, "Ir5": -0.32}, "mean_basin_volumes_Å3": {"Mo": 11.2, "Fe": 9.1, "Ir": 15.4}}, "structure": {"cell": {"a": 3.819, "c": 15.321}, "sites": [["Mo", "1a", 0, 0, 0], ["Fe", "1b", 0, 0, 0.5], ["Fe", "2g", 0, 0, 0.2547], ["Ir", "1c", 0.5, 0.5, 0], ["Ir", "1d", 0.5, 0.5, 0.5], ["Ir", "2h", 0.5, 0.5, 0.2507], ["Ir", "4i", 0, 0.5, 0.125], ["Ir", "4i", 0, 0.5, 0.3759]], "relaxed_in": "r²SCAN", "starting_structure": "a calculated one from the Alexandria database"}, "ground_state": {"method": "r²SCAN", "program": "our DFT code", "energy_above_hull_meV_per_atom": 15, "magnetic_order": "antiferromagnetic", "kind_of_order_is_decided_in_this_method": false}, "notes_on_the_results": {"notes": ["The remaining notes are on the crystal's structure and ground state.", "The magnetic order is undecided, since the lowest states are too close to rank with confidence.", "In its magnetic order, a distortion strains the crystal by up to 0.3%, which is averaged out in the structure that is given."]}, "run_times": {"this_property": ["Our DFT code, r²SCAN single point with Bader charges (32 atoms, 576 k-points, spin-polarised): 8.7 min on 16 vCPUs (Intel Xeon)."]}}